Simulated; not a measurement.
{"formula": "Li8ThO6", "space_group": "R-3", "property": "refractive index and optical absorption", "method": {"name": "r²SCAN by independent particles, moved to HSE06's gap, without excitons, local fields, phonons or spin–orbit coupling", "program": "dft", "known_error": "In our tests on 54 crystals with direct gaps over 1.2 eV, it missed the refractive index measured below the gap by 3% on average, while Abbe numbers were about a quarter too high, and absorption near the edge was often only half the measured."}, "notes": ["The onsets share the error of HSE06's gap. In our tests on 19 crystals other than halides to which it gave over 6 eV, HSE06 missed the measured gap, mostly an edge of absorption, by 0.65 eV on average, and was usually too narrow.", "The remaining notes are on the crystal's structure and ground state.", "The gap in r²SCAN is typically 20 to 30% too narrow, by our tests.", "With spin–orbit coupling a gap in r²SCAN is usually too narrow, so it needn't be nearer the real one than the gap without."], "caution": "Some of these results are doubtful; see the notes after them.", "values": {"refractive_index_at_long_wavelengths": 1.74, "electronic_permittivity": 3.03, "refractive_index_at_589_nm": 1.77, "refractive_index_at_589_nm_by_polarisation": {"across c": 1.75, "along c": 1.79}, "birefringence_at_long_wavelengths": 0.04, "birefringence_at_589_nm": 0.043, "abbe_number": 46, "onset_of_direct_absorption_at_1_per_μm_eV": 6.36, "onset_above_band_gap_eV": 0.32, "onset_of_direct_absorption_at_10_per_μm_eV": 7.03, "direct_absorption_at_589_nm_per_μm": 0, "efficiency_of_an_ideal_solar_cell_0.5_μm_thick_by_direct_absorption_percent": 0.0}, "structure": {"cell": {"a": 5.653, "c": 16.527}, "sites": [["Li", "6c", 0, 0, 0.3717], ["Li", "18f", 0.0206, 0.3044, 0.2074], ["Th", "3a", 0, 0, 0], ["O", "18f", 0.0032, 0.3592, 0.7551]], "relaxed_in": "r²SCAN", "starting_structure": "a calculated one from the Alexandria database"}, "ground_state": {"method": "r²SCAN", "program": "dft", "energy_above_hull_meV_per_atom": 59, "magnetic_order": "none"}, "notes_on_the_results": {"notes": ["Every transition is moved up by 0.92 eV, which makes the least direct gap 6.34 eV, as in HSE06. The band gap in HSE06 is 6.05 eV, and without phonons nothing is absorbed between the two.", "The transition across r²SCAN's least direct gap, at Γ, is allowed: its Kane energy 2|p|²/m is 1.76 eV, as a mean over polarisations (0.00 across c and 5.3 along c).", "Some polarisation reaches 1 per μm at 6.34 eV, and at 6.53 eV all of them do, a spread of 0.19 eV. By axis, it is first reached at 6.53 eV across c and 6.34 eV along c.", "Up to 13 eV, the mean ε₂, smoothed by 0.1 eV, has a peak of 6.3 at 8.7 eV.", "Spin–orbit coupling, which is left out, narrows the least direct gap by 0.14 eV, and may move the onsets by as much."]}, "run_times": {"this_property": ["HSE06 single point with band energies (15 atoms, 50 k-points, bands at 2 k-points): 17 s on 16 vCPUs (Intel Xeon).", "r²SCAN single point with independent-particle optics (15 atoms, 100 k-points, 86 bands, k·p interpolation between the k-points): 61 s on 4 vCPUs (Intel Xeon).", "r²SCAN single point with independent-particle optics (15 atoms, 100 k-points, 1 k-point for the optics, 38 empty bands): 14 s on 4 vCPUs (Intel Xeon).", "Together these used 9.5 vCPU-minutes."]}}